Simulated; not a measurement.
{"formula": "Cu2Zn0.25Mg0.75SiSe4", "space_group": "Pmn2_1", "property": "random alloy", "of": {"alloy": "Cu2Zn1-xMgxSiSe4", "x": 0.75}, "method": {"name": "r²SCAN on a special quasirandom cell of 96 atoms, at 0 K and without the entropy of mixing; the gap is HSE06's without spin–orbit coupling, self-consistent on one k-point, plus what a dense mesh adds in the end members, and with degenerate band edges averaged", "program": "The DFT code, and icet 4.0 for the arrangement", "known_error": "In our tests on 80 compounds of Cu or Ag, HSE06 missed the measured gap by 0.35 eV on average, and was usually too narrow."}, "notes": ["A point with no name holds a band edge of an end member, and in the alloy may lie on a valley's slope.", "The gap with spin–orbit coupling is HSE06's, less the 0.02 eV that the coupling takes from the end members' gaps in r²SCAN, in proportion.", "In our tests two codes' mixing energies differed by up to 1.3 meV per atom, which here would be 0.06 eV in the interaction parameter.", "The cell holds only 3 Zn atoms, so it is a rough stand-in for a random alloy, above all for the bowing.", "The distances are means over each shared site's 4 nearest atoms.", "The formation energy is relative to fcc Cu, hcp Mg, hcp Zn, diamond Si and trigonal Se.", "Coordinates of k are in the reciprocal axes of the conventional cell."], "structure": {"cell": {"a": 7.899, "b": 6.78, "c": 6.499}, "sites": [["Cu", "4b", 0.2476, 0.1759, 0], [{"Zn": 0.25, "Mg": 0.75}, "2a", 0, 0.3464, 0.4891], ["Si", "2a", 0, 0.6745, 0.9911], ["Se", "2a", 0, 0.3522, 0.8833], ["Se", "2a", 0, 0.6925, 0.345], ["Se", "4b", 0.2335, 0.84, 0.8686]], "relaxed_in": "r²SCAN", "starting_structure": "one between the relaxed Cu2ZnSiSe4 and Cu2MgSiSe4, both begun in the structure of Cu2ZnSiSe4, which is a calculated one from the Materials Project"}, "values": {"band_gap_eV": 1.98, "band_gap_with_spin_orbit_eV": 1.96, "gap_type": "direct", "valence_top_at": "Γ", "conduction_bottom_at": "Γ", "gaps_to_the_conduction_edge_at_other_points_eV": {"near k = (0, 0, 0.4)": 2.38}, "bowing_at_this_x_eV": 0.1, "end_members_gaps_in_this_structure_eV": {"Cu2ZnSiSe4": 1.68, "Cu2MgSiSe4": 2.1}, "mixing_energy_meV_per_atom": 0.6, "interaction_parameter_eV_per_shared_site": 0.027, "formation_energy_eV_per_atom": -0.602, "density_g_per_cm3": 4.82, "volume_Å3_per_atom": 21.75, "volume_above_vegards_law_percent": 0.0, "mean_nearest_neighbour_distances_Å": {"Zn–Se": 2.49, "Mg–Se": 2.59}}, "ground_state": {"method": "r²SCAN", "program": "dft", "energy_above_hull_meV_per_atom": 13}, "notes_on_the_results": {"notes": ["Among measured and predicted phases the hull is of Cu3SiSe4 (I-42m), Mg2SiSe4 (Pnma), ZnSe (F-43m), Cu4Si (P2_13) and Cu, and lies 12 meV per atom below the end members in this structure, from which the mixing energy is taken.", "The structure is the supercell's average, in Cu2ZnSiSe4's symmetry, and the atoms lie up to 0.10 Å from its sites. A learned potential took the relaxation's first steps, and DFT finished it."]}, "run_times": {"this_property": ["r²SCAN single point, 3 runs (16 atoms): from 18 s (128 k-points) to 59 s (120 k-points) on 4 vCPUs, summing to 1.7 min.", "r²SCAN relaxation (16 atoms, 54 k-points, 5 steps): 54 s on 4 vCPUs (Intel Xeon 6975P-C).", "r²SCAN single point with band energies (16 atoms, 72 k-points, bands at 92 k-points): 1.9 min on 4 vCPUs (Intel Xeon 6975P-C).", "r²SCAN single point with band energies (16 atoms, 72 k-points, bands at 4 k-points): 8 s on 16 vCPUs (AMD EPYC).", "The learned potential PET-MAD, first guess at the structure, which DFT may not use (16 atoms): 51 s on 4 vCPUs (AMD EPYC).", "r²SCAN single point, 4 runs (16 atoms): from 33 s (48 k-points) to 39 s (120 k-points) on 4 vCPUs (AMD EPYC), summing to 2.4 min.", "r²SCAN relaxation (16 atoms, 36 k-points, 5 steps): 27 s on 4 vCPUs (AMD EPYC).", "r²SCAN relaxation (96 atoms, 2×2×2 k-mesh, 4 steps): 2.4 min on 16 vCPUs (AMD EPYC).", "r²SCAN single point with band energies, 2 runs: 24 s (16 atoms, 36 k-points, bands at 66 k-points) and 38 s (96 atoms, 1 k-point, bands at 3 k-points) on 16 vCPUs.", "r²SCAN single point with band energies, 3 runs (16 atoms): from 14 s (6 k-points, bands at 3 k-points) to 16 s (36 k-points, bands at 4 k-points) on 4 vCPUs (AMD EPYC), summing to 44 s.", "The learned potential PET-MAD, relaxations of the shaken end members, with the choice of their supercell (96 atoms): 58 s on 4 vCPUs (AMD EPYC).", "HSE06 single point with band energies, 4 runs (16 atoms, bands at 3 k-points): from 31 s (6 k-points) to 47 s (54 k-points) on 16 vCPUs (AMD EPYC), summing to 2.6 min.", "icet and the learned potential PET-MAD, search for a special quasirandom structure, and its relaxation to start DFT from (96 atoms): 43 s on 4 vCPUs (AMD EPYC).", "r²SCAN+SOC single point with band energies, 2 runs (16 atoms, 6 k-points, bands at 3 k-points): 38 to 39 s each on 4 vCPUs (AMD EPYC).", "HSE06 single point with unfolded bands (96 atoms, 1 k-point, bands at 3 k-points): 30 min on 32 vCPUs (AMD EPYC).", "Together these used 19 vCPU-hours.", "Its runs, timed or not, include those on its pure end members."]}}